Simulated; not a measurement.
{"formula": "RaSrBiI", "space_group": "R3m", "property": "electric field gradients and quadrupole couplings", "method": {"name": "r²SCAN+rVV10", "program": "dft", "known_error": "In our tests on 74 crystals, 83 quadrupole couplings of various elements lay typically 10% from the measured ones, and within 25% four times in five, though small ones can be far off."}, "notes": ["The gradients are for atoms at rest. Vzz is the tensor's principal value of largest size. A coupling is the size of eQVzz/h, for the isotope's tabulated quadrupole moment Q (Stone, IAEA, INDC(NDS)-0833, 2021, and for Bi arXiv:2503.19488). The gradients are calculated with harder PAW data than usual, which can change the gradients at elements other than Bi by about a tenth.", "Spin–orbit coupling is left out, which can move the gradients at and beside Bi and I. In our tests it moved some heavy elements' by next to nothing, and Bi's in Bi₂Se₃ by over half.", "The remaining notes are on the crystal's structure and ground state.", "Nearly all the compounds of Ra from which the hull is built are copies of like elements' compounds, so a missing competing phase is likelier than usual.", "Without spin–orbit coupling, the gap in r²SCAN+rVV10 of a compound of Pb, Bi or Po can be far wider than the real one, as it is in PbTe and Bi₂Te₃.", "With spin–orbit coupling a gap in r²SCAN+rVV10 is usually too narrow, so it needn't be nearer the real one than the gap without."], "values": {"sites": {"Ra": {"Vzz_1e21_V_per_m2": 6.7, "asymmetry": 0.0}, "Sr": {"Vzz_1e21_V_per_m2": 3.79, "asymmetry": 0.0, "isotope": "87Sr", "quadrupole_coupling_size_MHz": 28.0, "highest_NQR_line_MHz": 4.66}, "Bi": {"Vzz_1e21_V_per_m2": 11.9, "asymmetry": 0.0, "Vzz_axis": "along c", "isotope": "209Bi", "quadrupole_coupling_size_MHz": 121, "highest_NQR_line_MHz": 20.2}, "I": {"Vzz_1e21_V_per_m2": -5.83, "asymmetry": 0.0, "isotope": "127I", "quadrupole_coupling_size_MHz": 97.0, "highest_NQR_line_MHz": 29.1}}}, "structure": {"cell": {"a": 5.068, "c": 24.359}, "sites": [["Ra", "3a", 0, 0, 0], ["Sr", "3a", 0, 0, 0.4794], ["Bi", "3a", 0, 0, 0.7473], ["I", "3a", 0, 0, 0.2341]], "relaxed_in": "r²SCAN+rVV10", "starting_structure": "a guess, made by putting other elements into another crystal's structure, with its cell estimated from like compounds, by learned potentials and a fit to DFT's volumes"}, "ground_state": {"method": "r²SCAN+rVV10", "program": "dft", "energy_above_hull_meV_per_atom": 27, "magnetic_order": "none"}, "notes_on_the_results": {"notes": ["By Löwdin's projections, Bi's p orbital along the axis of Vzz holds 1.35 electrons, and the two across it 1.35 each on average. These counts move charge from anions to cations, so they compare only between sites with like neighbours, and to about 0.03 electron. In our tests an imbalance of under 0.2 electron followed the gradient poorly."]}, "run_times": {"this_property": ["r²SCAN+rVV10 single point with electric field gradients (4 atoms, 242 k-points, 800 eV cutoff): 60 s on 4 vCPUs (Intel Xeon).", "r²SCAN+rVV10 single point (4 atoms, 242 k-points): 39 s on 4 vCPUs (Intel Xeon).", "Together these used 6.6 vCPU-minutes."]}}